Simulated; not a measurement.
{"step": "AlH(CH3)2* → AlH(CH3)* + CH3*", "covered_by": "I*, 10 in the cell, or 7.3 a nm²", "face": "γ-TiAl(110)", "about": "Part of a network of reactions for the thermal atomic layer deposition of TiAl on itself. The slab was cut from the crystal at rev-vdW-DF2's lattice (a = 2.808, c = 4.064 Å), and is 8.4 Å thick, with its lowest 57% of atoms held and Al outermost. Its indices are those of the usual four-atom cell, whose a is √2 times that one. In rev-vdW-DF2 it had the lowest surface energy, by only 1 to 3%, of 8 endings of 5 low-index faces that aren't polar, each in its smallest cell, at chemical potentials midway between those of the film's equilibria with its two neighbouring solids. In rev-vdW-DF2's tests of this slab with Cl, CO and an adatom, a finer k-mesh than the energies' moved an energy of adsorption by up to 0.02 eV (1.3%), a wider cell (where the site was the same) by 0.02 eV (1.4%), and more held layers by 0.09 eV (6.0%), where the percentages are of those energies' mean size. The film is taken to be this form of the crystal, though it may grow in another, or be amorphous. The clean slab has no moment in rev-vdW-DF2, but r²SCAN+rVV10 has a magnetic state that is 5 meV an atom lower, which isn't used.", "method": "Plane-wave PAW DFT in our DFT code. rev-vdW-DF2 made the structures and vibrations, from starts that learned potentials proposed, and r²SCAN+rVV10, optB88-vdW and RPBE are single points on those structures. optB88-vdW is close kin to rev-vdW-DF2, so their agreement shows little. RPBE has no dispersion, so it binds large fragments too weakly, to the slab and to each other. A star marks what is adsorbed. Energies are electronic, with no zero-point energy unless they say so. PET-MAD ran with D3 dispersion. The slab is Al48Ti36, with its lowest 48 atoms held, in a cell of 1.37 nm² by 27.5 Å, with a dipole correction. Its k-mesh is 2×2 shifted for structures and 3×3 for energies, which are extrapolated from a Gaussian smearing of 0.2 eV. Each energy had a search for lower electronic states. rev-vdW-DF2's also tested for a magnet, and the other methods have spin only where it found one. In a bond or a structure the slab's atoms are marked (s) and the layer's (l), and z is from the slab's highest atom under the layer alone. Atoms count as bonded within 1.22 times the sum of their covalent radii plus 0.1 Å, and hollows of different stacking aren't told apart. Wavenumbers are with the slab held still, so by the reduced mass the stretch of a bond to one of its atoms is too low, by up to about half where that atom is much the lighter. The layer is held still too, so the stretch of a heavy atom's bond to one of its light atoms can be several times too low. The layer's copies are spectators, and whatever the equation names is added to them. Every structure has that same count, which stay whole on the slab but are arranged anew, and its energy is taken against the layer alone, as its own search arranged it, which needn't be the lowest way. What is added can squeeze the spectators into the rest of a small cell, which can cost more than on a wide face at this coverage. Only a metal atom that is added, bare or in a complex, may bond to spectators, and not if one of its ligands is their like. Any other bond to one counts as another species, and so as another step. Whether such a layer would form, or last at a process's temperature, isn't tested here. Each reactant and product is at its lowest found, in a cell of its own with the whole layer. But AlH(CH3)2* was sought by landing the free molecule, so a lower form may lie behind a barrier. A path may pass through such a form, and the values still count from the given one.", "the_layer_alone_in_rev-vdW-DF2": {"copies_by_their_bonds": {"I to 1 Al": 4, "I to 2 Al": 4, "I to 1 Al and 2 Ti": 1, "I to 2 Al and 2 Ti": 1}, "it_rebuilds_the_face": "It moves atoms of the slab by up to about 1.8 Å."}, "search": "The learned potential PET-MAD began 18 scans and 40 guesses with the bonds half made, tried tops in 64 further arrangements of the spectators, and refined the lowest. DFT tried 2 of its lowest paths, and a lower one may exist. Moves between sites, of the spectators too, are taken to be faster than the step.", "known_errors": ["Against 15 barriers of small molecules on Ru, Rh, Ir and NiAl, derived from measurements (three are those of functionals that match molecular beams, one of them RPBE), the mean absolute error was 0.41 eV (46% of the mean size) in rev-vdW-DF2, 0.50 (55%) in r²SCAN+rVV10, 0.35 (39%) in optB88-vdW and 0.16 (18%) in RPBE. On average rev-vdW-DF2 put the 7 from the gas 0.56 eV (77%) too low, the 5 splittings on the surface 0.29 eV (31%) too low and the 3 recombinations 0.28 eV (22%) too high. In rev-vdW-DF2, 29 differences between them of over 0.2 eV (0.87 on average) were 58% off, and 86% had the right sign. So rev-vdW-DF2 missed our pass mark (0.2 eV and 25%, with differences under 50% off and 85% right in sign). RPBE met it. Trends between faces are barely tested. No measured case had a halogen, a precursor or a large ligand, or was on Mo or a silicide.", "In all 26 whole reactions that were checked against tabulated enthalpies (of metal halides, carbonyls and RuO₄), all four methods put the way from the gaseous precursor to the film too far uphill, by a mean 1.6 to 1.9 eV a molecule (47% to 57% of the mean size). Their spread doesn't show this error, and how it's shared among the steps is unknown.", "That check is of clean faces. Among spectators only two values were checked, water's binding among O on Ru and CO's barrier to burning among O on Rh (with 0.44 of a layer, against the measured 0.5), and the mean absolute error was 0.18 eV (20% of the mean size) in rev-vdW-DF2, 0.33 (37%) in r²SCAN+rVV10, 0.18 (21%) in optB88-vdW and 0.27 (30%) in RPBE. These are too few for a pass.", "A lower arrangement may exist. A fragment that is no step's reactant has seldom had such a start.", "Of 161 random states and tops on covered faces, a search twice as long from another seed found one lower by over 0.1 eV for 29 (18%), by 1.12 eV at most, and only a higher one for 25. It found one for 1 of the 2 that had none.", "In 14 random cases with no spin in the narrower cells, VASP's r²SCAN+rVV10 gave the saddles' heights over their two ends within 0.008 eV of this program's on average (1.0% of their mean size), and 0.04 eV at worst."], "outcome": "In DFT a rough band between a minimum of the reactants and one of the products showed no saddle above both, so the top is the highest minimum on it.", "top_above_the_reactants_eV": {"covered": {"r²SCAN+rVV10": 0.94, "optB88-vdW": 1.46, "RPBE": 1.57}}, "top_above_the_free_molecule_eV": {"covered": {"optB88-vdW": 0.32, "RPBE": 1.43, "signs": "differ"}}, "top_above_the_products_eV": {"covered": {"r²SCAN+rVV10": 0.91, "optB88-vdW": 0.9, "RPBE": 0.78}}, "reaction_energy_eV": {"covered": {"rev-vdW-DF2": 0.15, "r²SCAN+rVV10": 0.04, "optB88-vdW": 0.55, "RPBE": 0.79, "range": "0.75 eV, 196% of their mean size (0.51 eV without RPBE)", "signs": "agree"}, "clean": {"rev-vdW-DF2": 0.09, "r²SCAN+rVV10": 0.14, "optB88-vdW": 0.01, "RPBE": -0.15}}, "rates": {"about": "By transition-state theory, at kT/h over the highest in free energy of the top and the two sides, with no tunnelling, diffusion or count of equivalent paths. Where two fragments meet, a constant is per site, and is to be multiplied by both coverages. The adsorbate's atoms vibrate harmonically on a rigid slab, with imaginary modes and those under 50 cm⁻¹ raised to that, which understates the entropy of what is loosely bound. They leave out the layer's own vibrations and the entropy of its arrangements.", "°C": [200, 300, 400], "forward": {"rev-vdW-DF2_zero_point_change_to_the_top_eV": -0.01, "rev-vdW-DF2_prefactor_over_the_top_at_300_°C_per_s": "1.3e+13", "log10_rate_constant_per_s": {"rev-vdW-DF2": [-0.2, 2.2, 3.9], "r²SCAN+rVV10": [3.1, 4.9, 6.2], "optB88-vdW": [-2.4, 0.4, 2.4], "RPBE": [-3.5, -0.6, 1.5], "range": [6.6, 5.5, 4.7], "range_without_RPBE": [5.5, 4.5, 3.8]}}, "backward": {"rev-vdW-DF2_zero_point_change_to_the_top_eV": 0.01, "rev-vdW-DF2_prefactor_over_the_top_at_300_°C_per_s": "1.4e+14", "log10_rate_constant_per_s": {"rev-vdW-DF2": [2.1, 4.3, 5.9], "r²SCAN+rVV10": [4.2, 6.1, 7.4], "optB88-vdW": [4.2, 6.1, 7.4], "RPBE": [5.6, 7.2, 8.3], "range": [3.5, 2.9, 2.4], "range_without_RPBE": [2.1, 1.8, 1.5]}}, "from_the_gas": {"about": "Of an ideal gas that is trapped at every collision, and then either leaves or takes this step, on 15 sites a nm². It assumes a free way to where the path begins, which may be a ready hole in the layer, so the real chance may be orders of magnitude lower.", "collisions_per_site_and_s_at_10_Pa": [11000.0, 9600.0, 8900.0], "log10_chance_per_collision_if_the_way_in_is_free": {"rev-vdW-DF2": [-8.2, -7.6, -7.1], "r²SCAN+rVV10": [-4.1, -4.2, -4.3], "optB88-vdW": [-9.6, -8.7, -8.1], "RPBE": [-21.5, -18.5, -16.4], "range": [17.4, 14.3, 12.1], "range_without_RPBE": [5.5, 4.5, 3.8]}}}, "in_rev-vdW-DF2": {"apart": {"AlH(CH3)2*": "H to 1 Al; Al to a spectator's I", "AlH(CH3)*": "H to 1 Al; Al to a spectator's I (×2)", "CH3*": "C to 1 Al and 2 Ti; H to 1 Ti (×2)"}, "along_the_path": {"before": {"eV_against_the_top_on_the_structures_mesh": 0.0, "parting_Al1–C6_Å": 2.17, "bonded": "Al to 1 Al; C to 1 Al; H to 1 Al; Al to a spectator's I (×2)"}, "top": {"eV_against_the_top_on_the_structures_mesh": 0.0, "parting_Al1–C6_Å": 2.17, "bonded": "Al to 1 Al; C to 1 Al; H to 1 Al; Al to a spectator's I (×2)"}, "after": {"eV_against_the_top_on_the_structures_mesh": -0.24, "parting_Al1–C6_Å": 3.11, "bonded": "C to 1 Al; H to 1 Al; Al to a spectator's I (×2)"}}, "at_the_top": {"bonds_to_the_slab_Å": {"Al1–Al(s)": [3.17], "C6–Al(s)": [2.12], "H10–Al(s)": [1.76]}, "own_bonds_Å": {"Al1–C2": 1.96, "Al1–C6": 2.17, "Al1–H10": 1.69}, "bader_charge_e": -0.14, "bader_charges_e": {"Al1": 2.19, "C2": -0.71, "C6": -0.98}, "work_function_eV": {"the_layer_alone": 5.17, "with_it": 4.99}, "wavenumbers_cm-1": "22 77 99 160 162 201 214 272 330 397 517 608 628 645 676 699 827 1186 1236 1354 1365 1397 1404 1649 2792 2905 2931 3005 3008 3030", "to_the_nearest_spectators_Å": ["Al1–I(l) 2.69", "Al1–I(l) 3.05", "H9–I(l) 2.87", "H9–I(l) 3.02"]}}, "notes": ["AlH(CH3)2* is bound differently on the clean face (Al to 2 Al and 2 Ti; C to 1 Al; H to 1 Al and 1 Ti), so the two faces' values are of unlike states.", "AlH(CH3)* is bound differently on the clean face (Al to 4 Al and 1 Ti; H to 1 Al), so the two faces' values are of unlike states.", "The clean face's top is no saddle.", "The two faces' tops are bound in unlike ways, so their difference includes a change of path."], "doubts": ["The barrier to getting through the layer from the gas has no estimate here, and may be what limits this step.", "Some of these results are doubtful; see the notes after them."], "notes_on_the_results": {"doubts": ["AlH(CH3)2*, with the layer, moves an atom of the slab by about 1.78 Å, so it doesn't simply lie on the face as that was cut.", "In rev-vdW-DF2 2 of 7 starts of AlH(CH3)2* didn't stay as they were. The lowest of those moved an atom of the surface by 2.4 Å, 0.14 eV above the given state.", "AlH(CH3)*, with the layer, moves an atom of the slab by about 1.17 Å, so it doesn't simply lie on the face as that was cut.", "In rev-vdW-DF2 1 of 5 starts of AlH(CH3)* didn't stay as they were. The lowest of those moved an atom of the surface by 2.5 Å, 0.19 eV below the given state, which may be short-lived.", "CH3*, with the layer, moves an atom of the slab by about 2.31 Å, so it doesn't simply lie on the face as that was cut.", "The top, with the layer, moves an atom of the slab by about 1.29 Å, so it doesn't simply lie on the face as that was cut."]}, "run_times": ["a search for a fragment's layers with the learned potential PET-MAD (98 atoms): 3,513 s on 16 vCPUs (AMD EPYC).", "anneals by molecular dynamics, and relaxations with a learned potential, and not DFT (94 atoms): 126 s on one shared H100.", "relaxations with a learned potential, and not DFT (94 atoms): 2 s on one shared H100.", "rev-vdW-DF2 relaxation of a slab in our DFT code, 5 runs (94 atoms): 114 to 272 s each on 16 vCPUs (AMD EPYC).", "rev-vdW-DF2 single point on a slab in our DFT code, with a search for lower electronic states, 4 runs (94 to 104 atoms): 28 to 636 s each on 16 vCPUs (AMD EPYC, Intel Xeon).", "a search for a fragment's poses with the learned potential PET-MAD (94 atoms): 965 s on 16 vCPUs (AMD EPYC).", "a search for a step's saddles with the learned potential PET-MAD, 2 runs (94 to 104 atoms): 2,974 to 3,886 s each on 16 vCPUs (Intel Xeon).", "a search for a fragment's poses among spectators with the learned potential PET-MAD (104 atoms): 2,199 s on 16 vCPUs (AMD EPYC).", "rev-vdW-DF2 search for a saddle and its ends in our DFT code, with the learned potential PET-MAD choosing the steps (104 atoms): 1,175 s on 16 vCPUs (AMD EPYC).", "r²SCAN+rVV10 single point on a slab in our DFT code, with a search for lower electronic states, 2 runs (94 to 104 atoms): 144 to 217 s each on 16 vCPUs (AMD EPYC).", "optB88-vdW single point on a slab in our DFT code, with a search for lower electronic states, 2 runs (94 to 104 atoms): 149 to 153 s each on 16 vCPUs (Intel Xeon).", "RPBE single point on a slab in our DFT code, with a search for lower electronic states, 2 runs (94 to 104 atoms): 50 to 59 s each on 16 vCPUs (AMD EPYC).", "rev-vdW-DF2 force constants of an adsorbate by finite differences in our DFT code, 2 runs (104 atoms): 493 to 1,769 s each on 16 vCPUs (AMD EPYC, Intel Xeon)."]}